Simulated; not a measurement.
{"formula": "Sr2AmOsO6", "space_group": "P2_1/c", "property": "Mössbauer parameters", "of": {"nucleus": "189Os"}, "method": {"name": "r²SCAN", "program": "dft", "known_error": "These runs use the DFT code's usual PAW data, as the ground state did."}, "notes": ["The parameters are for atoms at rest. Velocities are for the γ ray of 36.2 keV. The coupling is eQVzz, for the ground level's tabulated quadrupole moment Q of +860 mb (Stone, IAEA, INDC(NDS)-0833, 2021).", "The hyperfine field rests on the calculated magnetic order, leaves out its orbital and dipolar parts, which can be as large, and isn't given as a value. It has hardly been tested at this nucleus, and may be several times off.", "The isomer shift is against a source of ¹⁸⁹Ir, from the density at the nucleus by a straight line that is fitted to the measured shifts of 5 sites. So few sites, none of them in an alloy, make the known error itself unsure, and three of them are complex ions, which we calculated in salts of our own choice. We haven't compared this nucleus's calculated couplings with measured ones.", "Spin–orbit coupling is left out, which can move the gradients at and beside Am and Os. In our tests it moved some heavy elements' by next to nothing, and Bi's in Bi₂Se₃ by over half.", "The gradients are those of the magnetic state, whose order, uneven filling of the orbitals or slight distortion can give a site a gradient or an asymmetry that the structure's symmetry forbids.", "The gradient at Os depends on how its open d shell is filled, which spin–orbit coupling, left out here, can change. In our tests on four salts of Fe with nearly degenerate d orbitals, the splittings were mostly 1.6 to 3 times too large.", "The remaining notes are on the crystal's structure and ground state.", "Nearly all the compounds of Am from which the hull is built are copies of like elements' compounds, so a missing competing phase is likelier than usual.", "A partly filled 5f shell has several states in r²SCAN, and a calculation can end in one that is up to 0.1 eV per atom above the lowest, with another gap and another ranking of the magnetic orders. In our tests against measurement, r²SCAN bound trivalent americium too weakly, by about 0.8 eV for each Am atom, and tetravalent by 0.4. So it can make americium divalent where it really isn't.", "The ground state's moments on americium are the spins alone, without the orbital moments that spin–orbit coupling brings. In trivalent americium, the usual kind, the orbital moment cancels the spin, so americium may really have no moment.", "r²SCAN puts the filled 5f levels of americium too high and the empty ones too low, which can close a gap, and then makes its magnetic order unreliable.", "Without a U, r²SCAN can turn an insulating oxide or halide with moments into a metal.", "The magnetic orders were compared without spin–orbit coupling, which is strong on Os, and can change which is lowest.", "r²SCAN can give a metal moments that are too large, or that the real one lacks, and can choose the wrong order."], "caution": "The crystal's structure or ground state is in some doubt; see the notes after the results.", "values": {"sites": {"Os": {"isomer_shift_mm_per_s": 0.19, "quadrupole_coupling_mm_per_s": -4.09, "Vzz_1e21_V_per_m2": -5.74, "asymmetry": 0.71, "Vzz_axis": "towards a neighbouring O", "contact_hyperfine_field_T": null}}}, "structure": {"cell": {"a": 5.832, "b": 5.923, "c": 10.005, "beta": 124.72}, "sites": [["Sr", "4e", 0.2627, 0.0411, 0.7512], ["Am", "2a", 0, 0, 0], ["Os", "2d", 0.5, 0, 0.5], ["O", "4e", 0.1853, 0.0265, 0.2674], ["O", "4e", 0.2734, 0.6944, 0.0422], ["O", "4e", 0.3564, 0.2295, 0.0475]], "relaxed_in": "r²SCAN", "starting_structure": "a guess, made by putting other elements into another crystal's structure, with its cell estimated from like compounds, by learned potentials and a fit to DFT's volumes"}, "ground_state": {"method": "r²SCAN", "program": "dft", "energy_above_hull_meV_per_atom": 4, "magnetic_order": "ferrimagnetic", "kind_of_order_is_decided_in_this_method": false}, "notes_on_the_results": {"notes": ["At Os the calculation gives a contact hyperfine field of +97.4 T, counted as positive along the crystal's net spin moment.", "By Löwdin's projections in the DFT code, Os's d orbitals hold 5.77 electrons, and dxy + dx²−y² − (dxz + dyz)/2 − dz² is 0.00, with z along the axis of Vzz. These counts move charge from anions to cations, so they compare only between sites with like neighbours, and to about 0.03 electron. A positive imbalance makes Vzz more positive, but uneven p orbitals, which aren't counted, often outweigh it.", "The remaining notes are on the crystal's structure and ground state.", "The magnetic order is undecided, since the lowest states are too close to rank with confidence.", "The gap depends on the order: in r²SCAN and on the same k-points, another state, with opposed spins and no net moment, has a gap of 0.25 eV.", "Spin–orbit coupling takes the ground state's density of states at the Fermi level from 0.03 to 0.18 per eV per atom."]}, "run_times": {"this_property": ["r²SCAN single point with electric field gradients (20 atoms, 672 k-points, spin-polarised): 2.6 min on 16 vCPUs (Intel Xeon).", "r²SCAN single point with electric field gradients on a coarser k-mesh as a check (20 atoms, 300 k-points, spin-polarised): 2.0 min on 16 vCPUs (Intel Xeon).", "r²SCAN single point (20 atoms, 384 k-points, spin-polarised): 3.4 min on 16 vCPUs (Intel Xeon).", "Together these used 2.1 vCPU-hours."]}}